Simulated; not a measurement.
{"material": "amorphous SiO₂/largely crystalline HfO₂ with an oxide layer of 75% Ac and 25% Pm", "family": "dipole layers between amorphous silica and largely crystalline hafnia", "design": {"dopant": "Ac", "codopant": "Pm", "share": 25}, "added_cations_1e14_per_cm2": {"Ac": 5.44, "Pm": 1.81}, "method": "Learned potentials made this structure. NEP89 quenched the two films, and PET-MAD relaxed them, and then, with every mass set to 25 u, melted the middle of the stack at 5000 K, held it at 3200 K for 4.5 ps, cooled it to 1400 K in 9 ps and then to 100 K, and relaxed it. r²SCAN in our DFT code at 500 eV (PAW, Γ point, dipole correction) then relaxed it for up to 12 steps, towards 0.12 eV/Å. Atoms tagged 0 stayed where the potentials put them, and those tagged 2 moved as one body. The undoped stacks' and crystalline oxides' values were calculated beforehand in our DFT code, with the same PAW files. A threshold shift is the vacuum step of a blank, which is the same stack with a layer of HfO₂, less this stack's. The learned potential is poor for open 4f shells, so it melted La in place of Pm, and only the DFT relaxation tells the two apart. There Pm is trivalent, with its 4f electrons held in the core, so their levels are left out of the gap.", "check_against_measurements": "This method missed its check: for six elements, differences between mean shifts were 0.32 V off, where 0.25 was allowed and predicting no change gives 0.44. That supports a large change's direction, and not its size. The other quantities are unchecked. No measured shift was compared for Ac. No measured shift was compared for Pm.", "limits": "There is no silicon channel, gate metal or fixed charge, and the layer was put at the interface by hand. The potentials have no explicit long-range electrostatics. PET-MAD's energies favour large dipoles more than r²SCAN's do, so it probably exaggerates differences between layers. The slab's free faces can set its gap. The melt's height is fixed by an assumed volume for each oxide, which the added thickness mostly repeats.", "note": "This is one small glass. Its step scatters from glass to glass by 0.6 to 1.2 V, depending on the layer, so only the mean of many is a prediction. A state's shares are as our DFT code divides it among the atoms, and another division would give other shares.", "caution": "Some of these results are doubtful; see the notes after them.", "zero_of_the_shifts": "The blank only adds HfO₂ to HfO₂, which should shift nothing, yet its vacuum step lies 0.26 ± 0.05 V from that of the stack with no layer, for an unknown cause. So the zero of these shifts is unsure by about that much, and those from the blank were mostly more negative than the measured ones.", "threshold_shift_of_all_cells_V": {"mean": -0.536, "standard_error": 0.059, "cells": 127, "mean_from_the_stack_with_no_layer": -0.267}, "r2SCAN": {"vacuum_step_hafnia_less_silica_eV": -1.145, "slab_gap_eV": 3.974, "highest_filled_state_shares": {"O": 0.91, "Si": 0.01, "Hf": 0.0, "Pm": 0.01, "Ac": 0.06}, "lowest_empty_state_shares": {"O": 0.39, "Si": 0.0, "Hf": 0.61, "Pm": 0.0, "Ac": 0.0}, "threshold_shift_V": -0.27, "largest_force_left_eV_per_angstrom": 0.3, "dopants": {"Ac": {"effective_coordination_number": 6.19, "oxygen_bond_angstrom": 2.572, "share_of_its_oxygens_on_Si": 0.69, "share_of_its_oxygens_on_Hf": 0.27}, "Pm": {"effective_coordination_number": 5.59, "oxygen_bond_angstrom": 2.371, "share_of_its_oxygens_on_Si": 0.31, "share_of_its_oxygens_on_Hf": 0.69}}, "Si_O_Si_bridges": 38, "oxygens_on_one_Si": 20, "O_O_bonds": 0}, "structure_from_the_learned_potentials": {"cell_angstrom": [10.5, 10.5, 30.0], "elements": "O O O O O Si Si O Si Si Si O Si Si O O O Si O Si Si O O Si Si Si O O O O O Si O O O O O O O O Si O O O Si O O O O O O O O Si O O O Si Si O Si Si Si O Si O Si O O O O O Hf O O O Hf O Hf O O O O O O O Hf O O O Hf Hf O O O O Hf O O O O O O Hf Hf O Hf O Hf O O Hf O O Hf Hf O O Hf O Hf O Hf O Hf O Hf O O Hf O Hf O O Hf O O O O O O O Hf Hf Pm O O Ac Pm O O Ac O Ac O Ac O O O O Ac O O Ac", "tags": "10101100000011110010110100110001001100111010000101011100101101001011011021122222121211221221222121211111111222211122211221121112221212122121121111111111111111111111", "positions_angstrom": [[9.932, 7.488, 10.607], [6.463, 9.793, 5.49], [8.389, 6.389, 12.298], [7.145, 3.904, 5.871], [6.191, 5.376, 13.122], [9.368, 0.807, 9.252], [5.062, 9.721, 6.328], [4.737, 3.018, 6.414], [2.286, 0.317, 6.408], [1.471, 7.931, 7.677], [6.609, 5.971, 8.764], [3.157, 4.156, 8.144], [1.683, 6.882, 16.839], [9.694, 6.094, 11.38], [1.416, 8.245, 9.285], [0.208, 6.106, 16.63], [5.326, 6.929, 8.389], [5.747, 4.28, 6.606], [3.563, 2.249, 16.874], [3.699, 2.698, 7.604], [0.457, 8.752, 10.492], [4.796, 2.75, 11.345], [3.79, 0.089, 5.772], [2.01, 5.279, 12.313], [8.681, 3.822, 6.439], [6.807, 9.943, 8.758], [10.178, 10.17, 10.097], [5.627, 10.175, 12.365], [4.597, 8.189, 6.219], [6.177, 4.528, 8.157], [0.676, 4.201, 8.783], [3.86, 1.929, 10.355], [8.748, 3.639, 8.059], [8.982, 10.395, 5.551], [0.417, 5.784, 12.382], [6.709, 5.839, 10.37], [1.889, 9.407, 7.12], [8.011, 6.479, 8.043], [9.772, 2.229, 10.013], [7.746, 0.709, 9.26], [2.155, 4.133, 9.443], [4.516, 2.015, 8.823], [5.419, 7.764, 14.986], [9.978, 0.842, 7.767], [9.97, 1.032, 6.152], [5.452, 10.163, 7.868], [8.366, 7.775, 5.728], [2.346, 2.67, 10.149], [2.732, 6.909, 7.425], [1.191, 9.101, 11.902], [0.962, 0.732, 5.544], [5.173, 4.306, 15.495], [3.313, 0.612, 11.172], [6.39, 3.356, 16.052], [9.45, 2.54, 5.792], [2.49, 1.681, 7.282], [6.069, 7.716, 12.102], [7.912, 9.303, 6.069], [6.721, 9.218, 11.7], [6.493, 9.12, 10.08], [9.066, 6.73, 6.783], [6.796, 6.254, 11.928], [4.341, 6.862, 7.079], [4.889, 5.607, 6.174], [5.824, 9.292, 15.527], [9.337, 5.275, 6.101], [9.733, 3.731, 9.32], [8.208, 9.366, 12.192], [0.046, 7.358, 7.113], [2.301, 5.18, 10.667], [9.341, 4.803, 10.462], [7.828, 9.237, 7.703], [9.586, 9.378, 22.97], [1.955, 8.198, 15.969], [3.629, 2.323, 20.572], [0.198, 0.628, 22.69], [6.917, 7.628, 24.061], [5.766, 2.378, 24.5], [4.326, 2.376, 22.98], [2.958, 9.37, 24.442], [6.713, 6.19, 20.05], [0.514, 5.879, 24.506], [2.8, 5.728, 16.74], [5.766, 5.882, 24.5], [8.906, 0.862, 18.492], [9.313, 2.172, 20.686], [6.918, 4.129, 24.066], [2.956, 5.873, 24.454], [4.096, 9.39, 20.836], [0.199, 4.127, 22.693], [9.583, 2.379, 22.972], [2.809, 7.612, 20.366], [2.92, 0.627, 22.495], [5.446, 4.126, 22.684], [2.957, 2.369, 24.459], [4.273, 7.698, 18.857], [9.584, 5.879, 22.969], [3.669, 0.329, 18.668], [0.514, 2.376, 24.51], [9.344, 4.391, 18.351], [9.275, 9.439, 20.747], [6.296, 2.9, 17.59], [1.105, 1.032, 19.237], [4.676, 2.236, 18.554], [0.152, 5.73, 19.292], [5.758, 9.448, 17.144], [8.096, 7.491, 20.416], [5.447, 7.625, 22.674], [4.329, 5.874, 22.979], [2.924, 7.614, 22.494], [8.205, 2.382, 24.438], [6.304, 6.008, 15.045], [7.321, 9.712, 15.054], [4.132, 5.9, 20.794], [1.666, 7.624, 24.079], [1.664, 4.123, 24.086], [8.174, 4.128, 22.481], [1.229, 3.899, 19.306], [5.288, 5.957, 18.807], [8.174, 0.632, 22.481], [6.914, 0.629, 24.063], [4.228, 4.212, 18.886], [2.582, 0.418, 20.421], [8.205, 9.379, 24.43], [2.867, 4.289, 20.446], [0.4, 2.389, 16.803], [8.012, 0.615, 20.326], [2.921, 4.116, 22.502], [0.515, 9.376, 24.507], [4.331, 9.375, 22.972], [6.544, 6.119, 17.253], [1.666, 0.624, 24.081], [2.509, 1.235, 14.147], [0.202, 7.629, 22.685], [8.644, 5.814, 16.972], [5.766, 9.378, 24.493], [8.206, 5.882, 24.433], [1.571, 9.177, 20.362], [8.176, 7.626, 22.478], [6.989, 9.136, 19.933], [9.515, 6.054, 20.852], [5.444, 0.628, 22.678], [10.259, 2.5, 18.806], [5.285, 9.562, 19.047], [2.283, 3.784, 15.736], [4.512, 10.091, 14.923], [10.236, 9.852, 16.368], [1.077, 1.353, 12.258], [10.412, 9.369, 18.584], [9.108, 7.178, 18.57], [8.178, 6.793, 15.254], [9.405, 8.708, 14.072], [10.015, 0.599, 13.861], [2.319, 0.158, 16.221], [1.643, 5.962, 20.672], [4.893, 1.717, 13.408], [6.598, 2.086, 15.092], [2.941, 6.438, 12.901], [2.057, 3.892, 13.17], [7.751, 4.277, 15.854], [3.64, 8.625, 12.845], [1.479, 7.263, 18.489], [6.097, 1.007, 19.556], [8.855, 1.238, 15.817]]}, "structure_after_r2SCAN": {"cell_angstrom": [10.5, 10.5, 30.0], "elements": "O O O O O Si Si O Si Si Si O Si Si O O O Si O Si Si O O Si Si Si O O O O O Si O O O O O O O O Si O O O Si O O O O O O O O Si O O O Si Si O Si Si Si O Si O Si O O O O O Hf O O O Hf O Hf O O O O O O O Hf O O O Hf Hf O O O O Hf O O O O O O Hf Hf O Hf O Hf O O Hf O O Hf Hf O O Hf O Hf O Hf O Hf O Hf O O Hf O Hf O O Hf O O O O O O O Hf Hf Pm O O Ac Pm O O Ac O Ac O Ac O O O O Ac O O Ac", "tags": "10101100000011110010110100110001001100111010000101011100101101001011011021122222121211221221222121211111111222211122211221121112221212122121121111111111111111111111", "positions_angstrom": [[9.751, 7.497, 10.425], [6.463, 9.793, 5.49], [8.376, 6.334, 12.291], [7.145, 3.904, 5.871], [6.051, 5.265, 12.915], [9.314, 0.825, 9.224], [5.062, 9.721, 6.328], [4.737, 3.018, 6.414], [2.286, 0.317, 6.408], [1.471, 7.931, 7.677], [6.609, 5.971, 8.764], [3.157, 4.156, 8.144], [1.067, 6.805, 16.472], [9.645, 6.145, 11.303], [1.373, 8.235, 9.272], [-0.47, 6.218, 16.185], [5.326, 6.929, 8.389], [5.747, 4.28, 6.606], [3.113, 2.126, 16.664], [3.699, 2.698, 7.604], [0.327, 8.728, 10.421], [4.722, 2.774, 11.339], [3.79, 0.089, 5.772], [1.937, 5.357, 12.251], [8.681, 3.822, 6.439], [6.807, 9.943, 8.758], [10.081, 10.15, 10.031], [5.654, 10.221, 12.221], [4.597, 8.189, 6.219], [6.177, 4.528, 8.157], [0.676, 4.201, 8.783], [3.83, 1.926, 10.349], [8.748, 3.639, 8.059], [8.982, 10.395, 5.551], [0.423, 6.088, 12.279], [6.747, 5.829, 10.339], [1.889, 9.407, 7.12], [8.011, 6.479, 8.043], [9.744, 2.226, 10.003], [7.696, 0.761, 9.204], [2.153, 4.136, 9.437], [4.516, 2.015, 8.823], [4.916, 7.707, 14.658], [9.978, 0.842, 7.767], [9.97, 1.032, 6.152], [5.452, 10.163, 7.868], [8.366, 7.775, 5.728], [2.319, 2.667, 10.118], [2.732, 6.909, 7.425], [1.091, 9.054, 11.799], [0.962, 0.732, 5.544], [4.644, 4.155, 15.249], [3.257, 0.59, 11.122], [5.851, 3.377, 16.076], [9.45, 2.54, 5.792], [2.49, 1.681, 7.282], [6.127, 7.713, 12.074], [7.912, 9.303, 6.069], [6.789, 9.227, 11.71], [6.601, 9.08, 10.064], [9.066, 6.73, 6.783], [6.786, 6.232, 11.895], [4.341, 6.862, 7.079], [4.889, 5.607, 6.174], [5.322, 9.209, 15.221], [9.337, 5.275, 6.101], [9.738, 3.73, 9.317], [8.27, 9.359, 12.234], [0.046, 7.358, 7.113], [2.265, 5.224, 10.612], [9.361, 4.779, 10.478], [7.828, 9.237, 7.703], [8.943, 9.233, 22.66], [1.354, 8.065, 15.508], [3.071, 2.195, 20.325], [-0.444, 0.484, 22.381], [6.275, 7.483, 23.751], [5.123, 2.233, 24.19], [3.684, 2.231, 22.671], [2.315, 9.225, 24.133], [6.112, 5.983, 19.764], [-0.129, 5.734, 24.196], [2.112, 5.595, 16.387], [5.124, 5.737, 24.19], [8.334, 0.728, 18.171], [8.673, 2.038, 20.385], [6.276, 3.984, 23.756], [2.314, 5.728, 24.144], [3.514, 9.23, 20.534], [-0.443, 3.982, 22.384], [8.94, 2.234, 22.663], [2.28, 7.466, 20.019], [2.278, 0.482, 22.185], [4.804, 3.981, 22.375], [2.315, 2.224, 24.149], [3.766, 7.478, 18.556], [8.942, 5.734, 22.659], [3.079, 0.196, 18.406], [-0.128, 2.231, 24.2], [8.823, 4.322, 17.982], [8.649, 9.305, 20.467], [5.578, 3.447, 17.686], [0.48, 0.886, 18.995], [4.08, 2.178, 18.362], [-0.464, 5.64, 19.013], [5.101, 9.323, 16.818], [7.436, 7.343, 20.101], [4.805, 7.48, 22.365], [3.686, 5.73, 22.67], [2.281, 7.469, 22.185], [7.562, 2.237, 24.128], [5.731, 5.935, 14.774], [6.823, 9.662, 14.856], [3.523, 5.74, 20.526], [1.024, 7.479, 23.77], [1.022, 3.978, 23.776], [7.531, 3.983, 22.171], [0.5, 3.752, 19.199], [4.738, 5.659, 18.468], [7.531, 0.488, 22.171], [6.272, 0.484, 23.754], [3.355, 4.125, 18.564], [1.992, 0.274, 20.106], [7.562, 9.234, 24.121], [2.191, 4.169, 20.173], [-0.065, 2.255, 16.558], [7.416, 0.488, 19.985], [2.279, 3.971, 22.192], [-0.128, 9.231, 24.198], [3.688, 9.23, 22.662], [5.942, 6.129, 16.952], [1.024, 0.479, 23.772], [2.336, 1.591, 14.044], [-0.441, 7.484, 22.376], [8.053, 5.807, 16.682], [5.124, 9.233, 24.184], [7.563, 5.737, 24.123], [1.013, 9.021, 20.062], [7.533, 7.481, 22.169], [6.374, 8.996, 19.614], [8.888, 5.918, 20.56], [4.802, 0.483, 22.369], [9.676, 2.383, 18.468], [4.679, 9.41, 18.696], [1.968, 3.605, 15.381], [4.059, 10.02, 14.514], [9.632, 9.541, 16.28], [0.963, 1.265, 12.15], [9.841, 9.242, 18.457], [8.531, 7.115, 18.33], [7.582, 6.74, 14.974], [9.427, 8.296, 14.123], [10.303, 0.29, 13.995], [1.712, 0.1, 15.832], [1.044, 5.889, 20.341], [4.737, 1.696, 13.422], [6.073, 1.9, 15.521], [3.008, 6.362, 12.856], [1.706, 3.971, 13.037], [7.176, 4.239, 15.652], [3.598, 8.617, 12.44], [0.876, 7.201, 18.124], [5.543, 0.89, 19.157], [8.421, 0.934, 15.523]]}, "notes_on_the_results": {"known_limit": "Where our DFT code holds a lanthanide's 4f shell in the core, it uses pslibrary's PAW files with an added f projector. That projector was set by agreement with VASP, so a repeat in VASP isn't wholly independent. "}, "run_times": ["melt and quench of 2 cells with the learned potential PET-MAD, 64 runs (164 atoms): 2,032 to 6,404 s each on 4 vCPUs (AMD EPYC, Intel Xeon).", "r²SCAN relaxation in our DFT code, 127 runs (164 atoms): 385 to 2,608 s each on 16 vCPUs (AMD EPYC, Intel Xeon).", "HSE06 single point in our DFT code, 4 runs (164 atoms): 927 to 1,540 s each on 16 vCPUs (AMD EPYC)."]}